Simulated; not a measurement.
{"formula": "NaAl11O17", "space_group": "P6_3/mmc", "property": "relaxed structure and ground state", "method": {"name": "LAK", "program": "VASP 6.6.1", "in_general": "The crystal is relaxed with density functional theory in VASP, a plane-wave PAW code, using LAK, a meta-GGA functional, with spin. DFT starts from a learned potential's guess (PET-MAD or PET-OMat) where that lies near the starting structure, and from the starting structure too where the guess goes far. A few collinear magnetic orders are tried wherever a moment survives, and the relaxation keeps the starting symmetry unless such an order lowers it. All this is at 0 K, for perfectly ordered crystals, without zero-point energy, spin–orbit coupling, a Hubbard U or long-range dispersion forces. VASP gives the energies, forces and stresses, and our own optimiser moves the atoms and the cell, with the stress corrected for the finite cutoff.", "caveats": ["Real β-alumina has extra Na and O, disordered in its conducting planes. This is the ideal NaAl₁₁O₁₇."]}, "values": {"volume_Å3_per_atom": 10.63, "density_g_per_cm3": 3.19, "formation_energy_eV_per_atom": -3.202, "band_gap_eV": 5.32, "least_direct_gap_eV": 5.32, "magnetic_order": "none"}, "structure": {"cell": {"a": 5.609, "c": 22.636}, "sites": [["Na", "2c", "1/3", "2/3", 0.25], ["Al", "2a", 0, 0, 0], ["Al", "4f", "1/3", "2/3", 0.5246], ["Al", "4f", "1/3", "2/3", 0.6756], ["Al", "12k", 0.1676, 0.3352, 0.1069], ["O", "2d", "1/3", "2/3", 0.75], ["O", "4e", 0, 0, 0.1411], ["O", "4f", "1/3", "2/3", 0.0556], ["O", "12k", 0.1573, 0.3146, 0.5498], ["O", "12k", 0.497, 0.994, 0.1459]], "relaxed_in": "LAK", "starting_structure": "a calculated one from the Materials Project", "before_relaxation": {"space_group": "P6_3/mmc", "cell": {"a": 5.591, "c": 22.546}, "sites": [["Na", "2c", "1/3", "2/3", 0.25], ["Al", "2a", 0, 0, 0], ["Al", "4f", "1/3", "2/3", 0.525], ["Al", "4f", "1/3", "2/3", 0.6754], ["Al", "12k", 0.1675, 0.335, 0.1068], ["O", "2d", "1/3", "2/3", 0.75], ["O", "4e", 0, 0, 0.1415], ["O", "4f", "1/3", "2/3", 0.0554], ["O", "12k", 0.1571, 0.3142, 0.5499], ["O", "12k", 0.4968, 0.9936, 0.1459]]}}, "notes_on_the_results": {"notes": ["Relaxed NaAl₁₁O₁₇: space group P6_3/mmc, 58 atoms in the primitive cell, 10.63 Å³ per atom, 3.19 g/cm³", "Neighbours: Na has 9 O (6 at 2.84 and 3 at 3.24 Å). Al1 and Al4 have 6 O at 1.80 to 2.04 Å [AlO₆ octahedron, uneven bonds, angles 81 to 101°]. Al2 has 4 O (3 at 1.80 and 1 at 1.82 Å) [AlO₄ tetrahedron]. Al3 has 4 O (1 at 1.68 and 3 at 1.78 Å) [AlO₄ tetrahedron]. O1 has 2 Al at 1.68 Å (180° apart) and 3 Na at 3.24 Å. O2 has 3 Al at 1.80 Å. O3 and O4 have 4 Al at 1.80 to 2.04 Å. O5 has 3 Al (1 at 1.78 and 2 at 1.83 Å) and 1 Na at 2.84 Å. The shortest Al–Al distance is 2.79 Å and Na–Al 3.62 Å.", "Formation energy: −3.202 eV per atom, from bcc Na (space group Im-3m), fcc Al (space group Fm-3m) and O₂ molecules.", "Magnetism: no moments survive from a start with parallel spins.", "Band gap (LAK): 5.32 eV, direct, at Γ."]}, "run_times": {"this_calculation": ["The learned potential PET-MAD, first guess at the structure, which DFT may not use (58 atoms): 25 s on 4 vCPUs (AMD EPYC).", "VASP, LAK single point (58 atoms, 16 k-points, spin-polarised, light settings): 16 min on 4 vCPUs (Intel Xeon).", "The learned potential PET-OMat, finite-difference Hessian to precondition DFT's relaxation, 2 runs (58 atoms): 16 to 17 s each on 4 vCPUs (AMD EPYC).", "VASP, LAK relaxation, 2 runs (58 atoms): 15 min (16 k-points, 4 steps) and 31 min (54 k-points, 3 steps) on 16 vCPUs (AMD EPYC).", "VASP, LAK single point with band energies (58 atoms, 16 k-points, bands at 27 k-points): 24 min on 16 vCPUs (AMD EPYC).", "Together these used 20 vCPU-hours."]}}